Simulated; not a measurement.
{"formula": "MgNi15Al4", "space_group": "P4/mmm", "property": "relaxed structure and formation energy", "method": {"name": "r²SCAN", "program": "dft", "known_error": "On magnetic metals in our tests, it missed measured formation enthalpies by 0.08 eV per atom and volumes by 2% on average. Its competing phases and elements may have used any of our builds. Put on one zero, their energies agreed within 0.13 meV per atom in nine of ten, but about one magnetic run in fifty ended in another state."}, "notes": ["A learned potential took the relaxation's first steps, and DFT finished it. No distortion of lower symmetry was looked for, except any that an order of spins or orbitals brings, so the crystal may be unstable against one.", "The hull is built from a list of measured and predicted phases of these elements, in the same method. Most of those were relaxed by a learned potential and then loosely by DFT, which in a few left the potential's cell as it was.", "In our tests the cohesive energies of 22 transition metals missed by 0.4 eV per atom on average, and a compound carries its elements' errors in proportion.", "The states at the Fermi level are averaged over about 0.1 eV.", "A label such as Ni1 counts that element's sites, in the structure's order.", "The formation energy is relative to hcp Mg, ferromagnetic fcc Ni and fcc Al.", "Our list of phases has no other structure of this formula, so none was compared.", "r²SCAN can give a metal moments that are too large, or that the real one lacks, and can choose the wrong order."], "structure": {"cell": {"a": 3.544, "c": 17.684}, "sites": [["Mg", "1a", 0, 0, 0], ["Ni", "1c", 0.5, 0.5, 0], ["Ni", "2e", 0, 0.5, 0.5], ["Ni", "2h", 0.5, 0.5, 0.2032], ["Ni", "2h", 0.5, 0.5, 0.4011], ["Ni", "4i", 0, 0.5, 0.1047], ["Ni", "4i", 0, 0.5, 0.3018], ["Al", "2g", 0, 0, 0.2025], ["Al", "2g", 0, 0, 0.4009]], "relaxed_in": "r²SCAN", "before_relaxation": {"source": "a calculated one from the Alexandria database", "space_group": "P4/mmm", "cell": {"a": 3.578, "c": 17.942}, "sites": [["Mg", "1a", 0, 0, 0], ["Ni", "1c", 0.5, 0.5, 0], ["Ni", "2e", 0, 0.5, 0.5], ["Ni", "2h", 0.5, 0.5, 0.2032], ["Ni", "2h", 0.5, 0.5, 0.401], ["Ni", "4i", 0, 0.5, 0.105], ["Ni", "4i", 0, 0.5, 0.3019], ["Al", "2g", 0, 0, 0.2029], ["Al", "2g", 0, 0, 0.401]]}}, "values": {"formation_energy_eV_per_atom": -0.345, "energy_above_hull_meV_per_atom": 19, "cohesive_energy_eV_per_atom": 4.64, "band_gap_eV": 0.0, "states_at_fermi_level_per_eV_per_atom": 0.51, "unenhanced_sommerfeld_coefficient_mJ_per_K2_per_mol_of_atoms": 1.2, "density_g_per_cm3": 7.57, "volume_Å3_per_atom": 11.11, "magnetic_order": "ferromagnetic", "kind_of_order_is_decided_in_this_method": true, "net_moment_μB_per_formula_unit": 4.94, "dimensions_of_bonding": 3, "is_polar": false, "nearest_neighbours_Å": {"Ni–Al": 2.48, "Ni–Ni": 2.48, "Mg–Ni": 2.51}, "neighbours": {"Mg": "12 Ni (4 at 2.51 and 8 at 2.56 Å) [cuboctahedron]", "Ni1": "4 Mg at 2.51 Å and 8 Ni at 2.56 Å [cuboctahedron]", "Ni2, Ni3, Ni4 and Ni6": "8 Ni at 2.48 to 2.51 Å and 4 Al at 2.49 to 2.51 Å [cuboctahedron]", "Ni5": "2 Al at 2.48 Å, 8 Ni (2 at 2.48, 4 at 2.51 and 2 at 2.56 Å) and 2 Mg at 2.56 Å [cuboctahedron]", "Al1 and Al2": "12 Ni at 2.48 to 2.51 Å [cuboctahedron]"}, "shortest_distances_of_other_pairs_Å": {"Al–Al": 3.5, "Mg–Mg": 3.54, "Mg–Al": 3.58}, "lowest_mixture_of_other_formulas": [{"formula": "Ni3Al", "space_group": "Pm-3m", "share_of_atoms": 0.8, "formation_energy_eV_per_atom": -0.424, "structure_is_from": "the Materials Project"}, {"formula": "MgNi2", "space_group": "P6_3/mmc", "share_of_atoms": 0.15, "formation_energy_eV_per_atom": -0.167, "structure_is_from": "the Materials Project"}, {"formula": "Ni", "share_of_atoms": 0.05}], "energy_above_that_mixture_meV_per_atom": 19}, "notes_on_the_results": {"notes": ["The relaxed crystal is itself among the listed phases, one from Alexandria."]}, "run_times": {"relaxation_and_ground_state": ["The learned potential PET-OMat, first guess at the structure, which DFT may not use (20 atoms): 13 s on 4 vCPUs (AMD EPYC).", "r²SCAN single point, 25 runs (20 atoms): from 21 s (144 k-points, light settings) to 89 s (144 k-points, spin-polarised, light settings) on 4 vCPUs (Intel Xeon), summing to 20 min.", "r²SCAN single point, 26 runs (spin-polarised): from 12 s (20 atoms, 144 k-points, light settings) to 91 s (40 atoms, 72 k-points, light settings) on 16 vCPUs, summing to 16 min.", "r²SCAN relaxation, 3 runs (20 atoms, spin-polarised): from 25 s (256 k-points, 6 steps) to 2.0 min (1,014 k-points, 4 steps) on 16 vCPUs, summing to 3.6 min.", "r²SCAN single point with band energies (20 atoms, 1,014 k-points, bands at 130 k-points, spin-polarised): 72 s on 16 vCPUs (AMD EPYC).", "Together these used 6.8 vCPU-hours."]}}